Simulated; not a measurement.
{"formula": "C13H13ClN2O3", "space_group": "P2_1", "property": "spin–orbit splittings at the band edges", "method": {"name": "r²SCAN with spin–orbit coupling", "program": "dft", "known_error": "In our tests on 11 semiconductors with no atom heavier than tellurium, r²SCAN's split-off energies were typically 5% under the measured ones (in Carrier and Wei, arXiv:cond-mat/0403409), while its gaps are usually too narrow, and its spin splittings have had only one test against measurement (Sakano et al., arXiv:1205.3005)."}, "notes": ["The bands, and so the gap, were made self-consistent with spin–orbit coupling, with no atom moved.", "Coordinates of k are in the reciprocal axes of the conventional cell.", "The remaining notes are on the crystal's structure and ground state.", "In a crystal of molecules, the gap in r²SCAN+rVV10 was typically 35 to 45% narrower than by G₀W₀ in our tests."], "structure": {"cell": {"a": 8.833, "b": 5.685, "c": 12.327, "beta": 87.14}, "sites": [["C", "2a", -0.0034, 0.0132, 0.2067], ["C", "2a", 0.0367, 0.8509, 0.1269], ["C", "2a", 0.0611, 1, 0.3074], ["C", "2a", 0.1423, 0.6748, 0.1466], ["C", "2a", 0.1651, 0.8272, 0.3286], ["C", "2a", 0.207, 0.6622, 0.2486], ["C", "2a", 0.2683, 0.1129, 0.7204], ["C", "2a", 0.2918, 0.9864, 0.9165], ["C", "2a", 0.2996, 0.2627, 0.6354], ["C", "2a", 0.3173, 0.4738, 0.2726], ["C", "2a", 0.3288, 0.1474, 0.8232], ["C", "2a", 0.3957, 0.4577, 0.6499], ["C", "2a", 0.4217, 0.3375, 0.833], ["H", "2a", -0.0156, 0.8582, 0.0494], ["H", "2a", 0.0863, 0.6477, 0.809], ["H", "2a", 0.1702, 0.9531, 0.9247], ["H", "2a", 0.2145, 0.8156, 0.407], ["H", "2a", 0.1926, 0.9658, 0.7084], ["H", "2a", 0.251, 0.239, 0.5572], ["H", "2a", 0.253, 0.4101, 0.1017], ["H", "2a", 0.3481, 0.8162, 0.9058], ["H", "2a", 0.3254, 0.062, 0.9931], ["H", "2a", 0.3962, 0.5893, 0.4966], ["H", "2a", 0.475, 0.3814, 0.9076], ["H", "2a", 0.4711, 0.1248, 0.2374], ["H", "2a", 0.5029, 0.7506, 0.591], ["O", "2a", 0.1795, 0.5198, 0.0674], ["O", "2a", 0.3519, 0.3271, 0.1963], ["O", "2a", 0.3712, 0.4652, 0.3644], ["N", "2a", 0.4315, 0.6151, 0.5732], ["N", "2a", 0.4533, 0.4857, 0.749], ["Cl", "2a", 0.0071, 0.2013, 0.4088]], "relaxed_in": "r²SCAN+rVV10", "starting_structure": "a measured one from the Crystallography Open Database"}, "values": {"r²SCAN_gap_without_the_coupling_eV": 2.84, "r²SCAN_gap_with_the_coupling_eV": 2.84, "valence_top_at": "Γ", "conduction_bottom_at": "zone-boundary point k = (0, 0.5, 0.5)", "valence_spin_splitting_meV": 0, "valence_spin_splitting_coefficient_α_eV_Å": "under 0.05", "conduction_spin_splitting_meV": 0}, "ground_state": {"method": "r²SCAN+rVV10", "program": "dft", "energy_above_hull_meV_per_atom": 201, "magnetic_order": "none"}, "notes_on_the_results": {"notes": ["Without the coupling, neither edge is a threefold level that lies clear of the other bands, so no split-off energy is given.", "Spins at the valence edge: the band's two branches lie within 1 meV of each other. Near Γ they have no splitting that is linear in k, or one with a coefficient under 0.05 eV Å.", "Spins at the conduction edge: the band's two branches lie within 1 meV of each other. At the zone-boundary point k = (0, 0.5, 0.5) the level is fourfold, or nearly, so no one linear coefficient describes it.", "The remaining notes are on the crystal's structure and ground state.", "Its volume ends 6% smaller than in the measured structure from which it began. The calculation leaves out thermal and zero-point expansion."]}, "run_times": {"this_property": ["r²SCAN single point, 2 runs (64 atoms): 5 s (18 k-points) and 38 s (72 k-points) on 16 vCPUs.", "r²SCAN single point with band energies, 3 runs (64 atoms, 18 k-points): from 17 s (bands at 55 k-points) to 37 s (bands at 37 k-points) on 16 vCPUs, summing to 81 s.", "r²SCAN+SOC single point with band energies (64 atoms, 18 k-points, with a search for the band edges over many further k-points): 82 s on 16 vCPUs (AMD EPYC).", "Together these used 55 vCPU-minutes."]}}